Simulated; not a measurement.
{"formula": "Ni2CuAl3", "space_group": "P4/mmm", "property": "surface energy and work function", "of": {"face": "(1 0 0)", "termination": "half a plane of Al, with Ni2Cu at 1.45 Å beneath it as cut"}, "method": {"name": "r²SCAN on a slab", "program": "dft", "known_error": "In our r²SCAN tests, work functions were 0.2 eV too low on average and up to 0.7 (37 faces of 16 crystals), and five elements' mean surface energies within 21% of measurement; compounds' are untested."}, "notes": ["The slab has no spin, so any moment that Ni would take up at the face is left out.", "The surface stress is rough: in our test on one face of a metal, it went from 0.8 to 1.9 N/m with the mesh and the thickness.", "The cut leaves half of one plane on each side, and a face that ends in a whole plane can have very different values.", "The cut breaks 31.9 Ni–Al (2.47 to 2.49 Å), 16.0 Al–Al (2.80 to 2.90 Å), 16.0 Cu–Al (2.55 Å), 8.0 Ni–Ni (2.90 Å) and 4.0 Cu–Cu (2.90 Å) bonds per nm², for the two new faces together.", "The slab is bare and stoichiometric. A learned potential (PET-OMat) chose its cut and starting positions, from which r²SCAN relaxed it. A reconstruction may have been missed, and no other thickness was tried."], "structure": {"cell": {"a": 2.896, "c": 8.65}, "sites": [["Ni", "2g", 0, 0, 0.3361], ["Cu", "1a", 0, 0, 0], ["Al", "1d", 0.5, 0.5, 0.5], ["Al", "2h", 0.5, 0.5, 0.1766]], "relaxed_in": "r²SCAN", "starting_structure": "a calculated one from the Alexandria database", "slab": {"atoms": 60, "thickness_A": 14.5, "surface_cell": {"a": 2.9, "b": 17.3, "gamma": 90.0}}}, "values": {"surface_energy_J_per_m2": 2.24, "work_function_eV": 4.23, "tensile_surface_stress_averaged_over_directions_N_per_m": 2.8, "outer_atoms_move_out_from_slab_middle_A": {"Al": -0.08}}, "ground_state": {"method": "r²SCAN", "program": "dft", "energy_above_hull_meV_per_atom": 13, "magnetic_order": "none"}, "notes_on_the_results": {"notes": ["Another cut of this face gives 2.31 J/m², as the mean of its two sides.", "Another cut of this face gives 2.26 J/m²."]}, "run_times": {"this_property": ["The learned potential PET-OMat, first guess at the structure, which DFT may not use (6 atoms): 8 s on 4 vCPUs (AMD EPYC).", "The learned potential PET-OMat, screening and relaxations of candidate slabs, 3 runs (at most 112 atoms): from 24 s (1 face) to 3.5 min (14 faces) on 16 vCPUs (AMD EPYC), summing to 4.9 min.", "r²SCAN relaxation in a fixed cell, 6 runs (cell with vacuum): from 11 s (12 atoms, 169 k-points, 4 steps) to 3.1 min (60 atoms, 39 k-points, 5 steps) on 16 vCPUs, summing to 5.5 min.", "r²SCAN single point, 8 runs: from 12 s (12 atoms, 1,520 k-points) to 2.0 min (60 atoms, 70 k-points, cell with vacuum) on 16 vCPUs (AMD EPYC), summing to 5.9 min.", "r²SCAN single point, 4 runs: from 13 s (6 atoms, 2,888 k-points) to 31 s (6 atoms, 3,136 k-points) on 4 vCPUs (AMD EPYC), summing to 89 s.", "Together these used 4.4 vCPU-hours.", "These runs were for 6 cuts of its faces together."]}}